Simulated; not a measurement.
{"step": "Ru(Cp)* + O* → Ru* + cyclo[CH(O)CHCHCHCH]*", "abbreviations": {"Cp": "cyclopentadienyl, C5H5"}, "face": "Ru(10-15)", "about": "Part of a network of reactions for the thermal atomic layer deposition of Ru on itself. The slab was cut from the crystal at rev-vdW-DF2's lattice (a = 2.711, c = 4.276 Å), and is 7.2 Å thick, with its lowest 50% of atoms held. It has narrow (0001) terraces, between steps of both close-packed sorts. In rev-vdW-DF2's tests of this slab with Cl, CO and an adatom, a finer k-mesh than the energies' moved an energy of adsorption by up to 0.01 eV (0.6%), a wider cell (where the site was the same) by 0.01 eV (0.6%), and more held layers by 0.13 eV (7.0%), where the percentages are of those energies' mean size.", "method": "Plane-wave PAW DFT in our DFT code. rev-vdW-DF2 made the structures and vibrations, from starts that learned potentials proposed, and r²SCAN+rVV10, optB88-vdW and RPBE are single points on those structures. optB88-vdW is close kin to rev-vdW-DF2, so their agreement shows little, and RPBE has no dispersion, so it binds large fragments too weakly. A star marks what is adsorbed. Each fragment is alone in its cell on a clean face, where a film that grows is crowded and rough. Energies are electronic, with no zero-point energy unless they say so. The slab is Ru80, with its lowest 40 atoms held, in a cell of 1.35 nm² by 25 Å, with a dipole correction. Its k-mesh is 2×2 shifted for structures and 3×3 for energies, which are extrapolated from a Gaussian smearing of 0.2 eV. Each energy had a search for lower electronic states. rev-vdW-DF2's also tested for a magnet, and the other methods have spin only where it found one. Wavenumbers are with the slab held still, so by the reduced mass the stretch of a bond to one of its atoms is too low, by up to about half where that atom is much the lighter. Reactants and products are each at their lowest found, and apart, from runs that aren't among those timed here. Atoms count as bonded within 1.22 times the sum of their covalent radii plus 0.1 Å, and hollows of different stacking aren't told apart.", "search": "The learned potential PET-MAD began 64 scans, and refined the lowest, which it also tried at 24 other places. Another learned potential climbed from 32 copies of the lowest tops. A second search began from a low pose of Ru(Cp)* that DFT had relaxed. DFT tried 5 of the lowest paths, and a lower one may exist. Moves between sites and conformers are taken to be faster than the step. One calculator jumped between all these structures, which is the likely cause of any warning on its trajectory's energy.", "known_errors": ["Against 15 barriers of small molecules on Ru, Rh, Ir and NiAl, derived from measurements (three are those of functionals that match molecular beams, one of them RPBE), the mean absolute error was 0.41 eV (46% of the mean size) in rev-vdW-DF2, 0.50 (55%) in r²SCAN+rVV10, 0.35 (39%) in optB88-vdW and 0.16 (18%) in RPBE. On average rev-vdW-DF2 put the 7 from the gas 0.56 eV (77%) too low, the 5 splittings on the surface 0.29 eV (31%) too low and the 3 recombinations 0.28 eV (22%) too high. In rev-vdW-DF2, 29 differences between them of over 0.2 eV (0.87 on average) were 58% off, and 86% had the right sign. So rev-vdW-DF2 missed our pass mark (0.2 eV and 25%, with differences under 50% off and 85% right in sign). RPBE met it. Trends between faces are barely tested. No measured case had a halogen, a precursor or a large ligand, or was on Mo or a silicide.", "In all 26 whole reactions that were checked against tabulated enthalpies (of metal halides, carbonyls and RuO₄), all four methods put the way from the gaseous precursor to the film too far uphill, by a mean 1.6 to 1.9 eV a molecule (47% to 57% of the mean size). Their spread doesn't show this error, and how it's shared among the steps is unknown.", "A random 162 steps were searched again on PET-MAD alone, about three times as hard and from another seed. In rev-vdW-DF2 its top was over 0.1 eV lower (about 14% of a typical barrier) in 24, and that much higher in 11. Only 10 of the lower ones were converged saddles that lead to the products, and those were at most 0.5 eV lower.", "As a test of the program alone, VASP made r²SCAN+rVV10 single points on the same structures for 1099 steps of smaller fragments without spin. Its barriers differed from our DFT code's by a mean 0.004 eV (0.6% of their mean size), and by at most 0.03."], "outcome": "The top is a saddle that was converged on DFT's forces, with a negative curvature along its mode. DFT relaxations from its two sides gave the structures before and after it. Those could stop at 0.05 eV/Å, so either may be a shelf and no true minimum. It's the highest point of a path of several stages, not all of which DFT followed.", "top_above_the_reactants_eV": {"rev-vdW-DF2": 2.37, "r²SCAN+rVV10": 2.53, "optB88-vdW": 2.34, "RPBE": 2.43, "range": "0.19 eV, 8% of their mean size (0.19 eV without RPBE)"}, "reaction_energy_eV": {"rev-vdW-DF2": 1.76, "r²SCAN+rVV10": 1.9, "optB88-vdW": 1.71, "RPBE": 1.8, "range": "0.19 eV, 11% of their mean size (0.19 eV without RPBE)", "signs": "agree"}, "rates": {"about": "By transition-state theory, at kT/h over the highest in free energy of the top and the two sides, with no tunnelling, diffusion or count of equivalent paths. Where two fragments meet, a constant is per site, and is to be multiplied by both coverages. The adsorbate's atoms vibrate harmonically on a rigid slab, with imaginary modes and those under 50 cm⁻¹ raised to that, which understates the entropy of what is loosely bound.", "°C": [200, 300, 400], "forward": {"rev-vdW-DF2_zero_point_change_to_the_top_eV": -0.03, "rev-vdW-DF2_prefactor_over_the_top_at_300_°C_per_s": "4.9e+12", "log10_rate_constant_per_s": {"rev-vdW-DF2": [-12.3, -7.9, -4.8], "r²SCAN+rVV10": [-14.0, -9.3, -6.0], "optB88-vdW": [-12.0, -7.6, -4.6], "RPBE": [-12.9, -8.4, -5.2], "range": [2.0, 1.7, 1.4], "range_without_RPBE": [2.0, 1.7, 1.4]}}, "backward": {"rev-vdW-DF2_zero_point_change_to_the_top_eV": -0.07, "rev-vdW-DF2_prefactor_over_the_top_at_300_°C_per_s": "8.8e+12", "log10_rate_constant_per_s": {"rev-vdW-DF2": [7.1, 8.2, 9.0], "r²SCAN+rVV10": [6.9, 8.0, 8.8], "optB88-vdW": [6.9, 8.0, 8.8], "RPBE": [6.9, 8.0, 8.8], "range": [0.2, 0.2, 0.2], "range_without_RPBE": [0.2, 0.2, 0.2]}}}, "in_rev-vdW-DF2": {"apart": {"Ru(Cp)*": "Ru to 5 Ru; C to 1 Ru (×4)", "O*": "O to 2 Ru", "Ru*": "Ru to 5 Ru", "cyclo[CH(O)CHCHCHCH]*": "O to 1 Ru; C to 1 Ru (×4)"}, "along_the_path": {"before": {"eV_against_the_top_on_the_structures_mesh": -1.39, "parting_Ru1–C2_Å": 2.17, "forming_C10–O12_Å": 2.75, "bonded": "Ru to 5 Ru; C to 1 Ru (×3); O to 2 Ru"}, "top": {"eV_against_the_top_on_the_structures_mesh": 0.0, "parting_Ru1–C2_Å": 2.15, "forming_C10–O12_Å": 1.8, "bonded": "Ru to 5 Ru; C to 1 Ru (×3); O to 2 Ru"}, "after": {"eV_against_the_top_on_the_structures_mesh": -0.24, "parting_Ru1–C2_Å": 2.12, "forming_C10–O12_Å": 1.47, "bonded": "Ru to 5 Ru; C to 1 Ru (×3); O to 2 Ru"}}, "at_the_top": {"bonds_to_the_slab_Å": {"Ru1–Ru(s)": [2.46, 2.52, 2.57, 2.69, 2.72], "C4–Ru(s)": [2.49], "C6–Ru(s)": [2.2], "C8–Ru(s)": [2.2], "O12–Ru(s)": [1.95, 2.12]}, "own_bonds_Å": {"Ru1–C2": 2.15, "Ru1–C4": 2.39, "C2–C4": 1.46, "C4–C6": 1.45, "C6–C8": 1.48, "C2–C10": 1.48, "C8–C10": 1.47}, "bader_charge_e": -0.79, "bader_charges_e": {"Ru1": 0.16, "C2": -0.15, "C4": -0.15, "C6": -0.13, "C8": -0.13, "C10": 0.17, "O12": -0.84}, "work_function_eV": {"clean": 4.87, "with_it": 4.36}, "d_band_centre_of_the_bonded_atoms_when_clean_eV": -1.43, "largest_move_of_a_slab_atom_Å": 0.14, "wavenumbers_cm-1": "488i 92 115 126 152 180 186 227 296 331 378 405 565 599 706 718 754 758 832 861 912 918 962 1012 1024 1081 1221 1229 1262 1314 1331 3025 3052 3066 3076 3108", "structure_Å": "Ru1 0.00 0.00 0.56; C2 0.89 -0.31 2.49; H3 0.06 -0.52 3.17; C4 1.34 1.06 2.23; H5 0.81 1.94 2.59; C6 2.75 1.04 1.91; H7 3.44 1.84 2.19; C8 3.18 -0.38 1.92; H9 4.22 -0.65 2.12; C10 2.08 -1.20 2.47; H11 2.24 -1.91 3.28; O12 1.93 -2.53 1.26; Ru(s) 0.20 -1.32 -1.50; Ru(s) -0.13 1.52 -1.51; Ru(s) -2.19 -0.15 -0.66; Ru(s) 2.46 -0.97 -0.08; Ru(s) 2.05 1.62 -0.09; Ru(s) 2.75 -3.69 -0.06"}}, "notes_on_the_results": {"doubts": ["Ru(Cp)* has a ring that lies on the slab, and holds its Ru by only one carbon, so it's well on the way to splitting."]}, "run_times": ["a search for a fragment's poses with the learned potential PET-MAD (91 atoms): 684 s on 16 vCPUs (AMD EPYC).", "a search for a step's saddles with the learned potential PET-MAD, 2 runs (92 atoms): 4,485 to 5,672 s each on 16 vCPUs (AMD EPYC, Intel Xeon).", "rev-vdW-DF2 search for a saddle and its ends in our DFT code, with the learned potential PET-MAD choosing the steps, 3 runs (92 atoms): 687 to 7,757 s each on 16 vCPUs (AMD EPYC).", "rev-vdW-DF2 relaxation of a slab in our DFT code (80 atoms): 45 s on 16 vCPUs (AMD EPYC).", "rev-vdW-DF2 single point on a slab in our DFT code, with a search for lower electronic states, 3 runs (80 to 92 atoms): 31 to 493 s each on 16 vCPUs (AMD EPYC).", "r²SCAN+rVV10 single point on a slab in our DFT code, with a search for lower electronic states, 2 runs (80 to 92 atoms): 170 to 448 s each on 16 vCPUs (AMD EPYC, Intel Xeon).", "optB88-vdW single point on a slab in our DFT code, with a search for lower electronic states, 2 runs (80 to 92 atoms): 45 to 108 s each on 16 vCPUs (AMD EPYC).", "RPBE single point on a slab in our DFT code, with a search for lower electronic states, 2 runs (80 to 92 atoms): 39 to 52 s each on 16 vCPUs (AMD EPYC).", "searches for saddles and their ends with a learned potential, and not DFT (92 atoms): 27 s on one shared H100.", "rev-vdW-DF2 force constants of an adsorbate by finite differences in our DFT code, 2 runs (92 atoms): 985 to 1,009 s each on 16 vCPUs (AMD EPYC)."]}